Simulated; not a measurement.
{"formula": "Ga5As3Se3", "space_group": "Pmm2", "property": "doping limits", "method": {"name": "r²SCAN+rVV10 supercells of the charged native defects, at one k-point, corrected for their size, and set against HSE06's band edges", "program": "VASP 6.6.1, with our DFT code for the band edges and the permittivity, and pydefect 0.10.1 for the correction", "known_error": "Where two crystals' limits differed by 0.75 eV or more, the one with the lower value had reached the higher measured carrier density in 26 of 26 p-type pairs, mostly against three oxides, and 36 of 47 n-type ones, and in wide gaps the limits can be too hopeful by 0.7 eV or more."}, "notes": ["The limits are from vacancies of Ga, As and Se; interstitial Ga, As and Se; the antisites Se on As, Se on Ga, As on Ga, Ga on Se, As on Se and Ga on As. Net charges are in brackets, with any spin. With its electrons paired, each is taken at its usual charges, or, if it has none, at growing charges of both signs, up to one that is too great for it, and beyond 4 only as far as its ions' full charges lead. Unpaired electrons are tried where one of those states has a level for them. A listed state needn't be the defect's stable one anywhere in the gap, and at a high charge may include carriers that the host traps beside it. The supercell has 55 atoms, and its images lie 9.7 Å apart. There, at one mean-value k-point, away from Γ, VASP relaxed 99 defect structures with PBEsol, and then, with r²SCAN+rVV10, each defect's best at each charge that it held. A relaxation stops, often at its first step in the second functional, once it is predicted to gain under 4 meV more in the first or 8 meV in the second, and that gain is counted. One that runs out of steps may have up to 50 meV left. The size correction (after Kumagai and Oba) uses a static permittivity of 11.1 to 12.8 by axis.", "A limit is the Fermi level at which the first of these native defects costs nothing, and says nothing of whether a dopant dissolves or is shallow."], "caution": "The crystal's structure or ground state is in some doubt; see the notes after the results.", "values": {"host_band_gap_eV": 1.47, "p_type_limit_above_valence_band_eV": 0.03, "n_type_limit_below_conduction_band_eV": 0.2, "growth_for_these_limits": "the best for each doping"}, "structure": {"cell": {"a": 3.932, "b": 11.768, "c": 5.62}, "sites": [["Ga", "1a", 0, 0, 0], ["Ga", "2g", 0, 0.3419, 0.0079], ["Ga", "2h", 0.5, 0.1695, 0.5033], ["As", "1c", 0.5, 0, 0.2541], ["As", "2g", 0, 0.1718, 0.7573], ["Se", "1b", 0, 0.5, 0.7553], ["Se", "2h", 0.5, 0.3454, 0.2768]], "relaxed_in": "r²SCAN+rVV10", "starting_structure": "a calculated one, made by putting other elements into a structure from the Materials Project or the Crystallography Open Database and relaxing it with the learned potential PET-OMat"}, "ground_state": {"method": "r²SCAN+rVV10", "program": "our DFT code", "energy_above_hull_meV_per_atom": 7, "magnetic_order": "none"}, "notes_on_the_results": {"notes": ["Aligned by the mean electrostatic potential, HSE06's valence-band top lies 0.28 eV below r²SCAN+rVV10's, and its conduction-band bottom 0.26 eV above r²SCAN+rVV10's, whose gap is 0.93 eV with the supercell's settings. The chemical potentials are bounded by the crystal's competing phases, calculated in our DFT code with r²SCAN+rVV10 at 0 K. Any lower form of its own formula is ignored. These energies put the crystal 7 meV per atom above its competing phases of other formulas, which is within the functional's error, so it is taken as level with them, which narrows the chemical potentials' range or fixes them.", "p-type limit: 0.03 eV, counted from the valence-band top into the gap. With the Fermi level there, interstitial Ga (3+) costs nothing. By HSE06's edges that is too near the edge to tell whether p-type doping is hindered. This is with chemical potentials, counted from the elements at 0 K, of −0.88 eV for Ga, 0.00 eV for As and −0.57 eV for Se, in equilibrium with elemental As, solid GaAs from the Materials Project and solid Ga₂Se₃ from the Materials Project.", "In that growth, with the Fermi level at the valence-band top, the formation energies, in the order in which the donors would pin it, are −0.10 eV for interstitial Ga (3+), −0.03 eV for Se on As (+), 0.77 eV for interstitial As (3+), 0.87 eV for interstitial Ga (2+, spin 1/2), 1.27 eV for interstitial As (2+, spin 1/2), 2.15 eV for Ga on Se (3+), 1.46 eV for As on Ga (2+), 1.51 eV for the Se vacancy (2+), 2.48 eV for Se on Ga (3+), 1.80 eV for Ga on Se (2+, spin 1/2), 4.89 eV for Ga on Se (5+), 3.20 eV for the As vacancy (3+), 1.36 eV for As on Ga (+, spin 1/2), 1.39 eV for interstitial Ga (+), 1.45 eV for Ga on Se (+), 1.57 eV for interstitial As (+), 1.73 eV for the Se vacancy (+, spin 1/2), 2.36 eV for Se on Ga (+) and 3.55 eV for the As vacancy (+). Where a defect costs more at a greater charge, by these energies it never takes that charge with the Fermi level in the gap. For a lower form of the As vacancy (3+) there is only a rough estimate from PBEsol, by which it would pin the Fermi level later. Interstitial Ga (3+) has 4 Se at 2.40 to 2.47 Å.", "n-type limit: 0.20 eV, counted from the conduction-band bottom into the gap. With the Fermi level there, As on Se (−) costs nothing. By HSE06's edges that is too near the edge to tell whether n-type doping is hindered. This is with chemical potentials, counted from the elements at 0 K, of −0.59 eV for Ga, −0.29 eV for As and −0.77 eV for Se, in equilibrium with solid GaAs from the Materials Project, solid Ga₂Se₃ from the Materials Project and solid GaSe from the Materials Project.", "In that growth, with the Fermi level at the conduction-band bottom, the formation energies, in the order in which the acceptors would pin it, are −0.20 eV for As on Se (−), −0.13 eV for the Ga vacancy (3−), 1.02 eV for the As vacancy (3−), 0.80 eV for Ga on As (2−), 0.82 eV for the Se vacancy (2−), 2.25 eV for Ga on Se (3−), 0.77 eV for the Se vacancy (−, spin 1/2), 1.73 eV for Ga on Se (2−, spin 1/2), 1.78 eV for the As vacancy (2−, spin 1/2), 2.37 eV for interstitial Se (2−), 4.17 eV for interstitial As (3−), 1.58 eV for Ga on Se (−), 1.78 eV for Ga on As (−, spin 1/2), 3.84 eV for interstitial As (2−, spin 1/2), 1.96 eV for the As vacancy (−), 2.09 eV for interstitial As (−) and 3.11 eV for interstitial Se (−, spin 1/2). Where a defect costs more at a greater charge, by these energies it never takes that charge with the Fermi level in the gap. As on Se (−) has 3 Ga at 2.40 to 2.43 Å, where Se had 3 Ga at 2.43 to 2.48 Å.", "The As vacancy (2+), Se on Ga (2+) and Ga on Se (4+) are left out, since each doesn't hold that charge here, and takes electrons from the valence band or from distant atoms. Whether a defect holds a charge was tested only in PBEsol or r²SCAN, so a state that is left out might be held with the Fermi level between r²SCAN's band edge and HSE06's. The p-type limit lies beyond r²SCAN's own band edge, so such a state could pin the Fermi level sooner. A hole or an electron in a wide orbital that is made of a band's own states is taken to move with that band's edge from r²SCAN to HSE06. The formation energies above include that change, which is 0.56 eV for the As vacancy (+), 0.56 eV for As on Ga (2+), 0.28 eV for As on Ga (+, spin 1/2), 0.56 eV for Ga on Se (5+), 0.28 eV for interstitial Se (−, spin 1/2), 0.26 eV for interstitial As (2−, spin 1/2) and 0.28 eV for Ga on As (−, spin 1/2).", "The remaining notes are on the crystal's structure and ground state.", "At its size, the gap in r²SCAN+rVV10 is typically 20 to 40% too narrow, by our tests, and can be under half the real one."]}, "run_times": {"this_property": ["Our DFT code, r²SCAN single point, 2 runs (11 atoms): 19 s (32 k-points) and 36 s (140 k-points) on 4 vCPUs (AMD EPYC).", "Our DFT code, r²SCAN single point with band energies (11 atoms, 100 k-points, bands at 118 k-points): 21 s on 16 vCPUs (AMD EPYC).", "Our DFT code, r²SCAN single point with band energies (11 atoms, 100 k-points, bands at 26 k-points): 25 s on 4 vCPUs (AMD EPYC).", "Our DFT code, HSE06 single point with band energies (11 atoms, 64 k-points, bands at 1 k-point): 3.2 min on 16 vCPUs (Intel Xeon).", "Our DFT code, r²SCAN single point with band energies (11 atoms, 72 k-points, bands at 4 k-points): 24 s on 4 vCPUs (Intel Xeon).", "Our DFT code, r²SCAN DFPT Γ-point phonons, permittivity and Born charges with their ground state (11 atoms, 100 k-points, further k-points of its own for the field's response): 3.0 min on 16 vCPUs (Intel Xeon).", "pydefect, finite-size charge corrections, 135 runs: 1 to 3 s each on 4 vCPUs, summing to 4.6 min.", "Its runs, timed or not, include those on the perfect crystal, and any on an element, but not those behind its hull of competing phases."]}}